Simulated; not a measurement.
{"formula": "KCuC2", "space_group": "P4_2/mmc", "property": "effective masses", "method": {"name": "r²SCAN without spin–orbit coupling or phonons, as the bare bands' conductivity masses, averaged over each edge's carriers at 300 K", "program": "The DFT code and BoltzTraP2 26.3.1", "known_error": "In our tests against HSE06 with spin–orbit coupling, r²SCAN's mean masses were 8% off for the electrons of 12 semiconductors and 13% off for the holes of nine, which were mostly too light."}, "notes": ["A carrier's mass is the harmonic mean over directions.", "The distance to the next band is the least at one k-point, among the states within 0.1 eV of the edge.", "Spin–orbit coupling splits a degenerate valence top, and can make the holes' density-of-states mass lighter.", "Values are capped at 50 mₑ. A heavier mass is only rough, and the interpolation's noise can make it far too light.", "The remaining notes are on the crystal's structure and ground state.", "In an intermetallic compound, boride, carbide or silicide of a transition metal, the gap in r²SCAN can be too wide as well as too narrow."], "structure": {"cell": {"a": 4.879, "c": 7.565}, "sites": [["K", "2e", 0, 0, 0.25], ["Cu", "2b", 0.5, 0.5, 0], ["C", "4k", 0.1276, 0.5, 0.5]], "relaxed_in": "r²SCAN", "starting_structure": "a measured one from the Crystallography Open Database"}, "values": {"electron_mass_mₑ": 0.43, "electron_masses_by_direction_mₑ": {"in the ab plane": 0.41, "along c": 0.46}, "electron_density_of_states_mass_mₑ": 0.42, "effective_density_of_conduction_states_at_300_K_per_cm3": 6.7e+18, "conduction_bottom_at": "M", "distance_to_the_next_conduction_band_eV": 0.03, "hole_mass_mₑ": 1.5, "hole_masses_by_direction_mₑ": {"in the ab plane": 0.99, "along c": "over 50"}, "hole_density_of_states_mass_mₑ": 8.7, "effective_density_of_valence_states_at_300_K_per_cm3": 6.4e+20, "valence_top_at": "M", "distance_to_the_next_valence_band_eV": 0.0}, "ground_state": {"method": "r²SCAN", "program": "dft", "energy_above_hull_meV_per_atom": 261, "magnetic_order": "none"}, "notes_on_the_results": {"notes": ["Holes, whose edge lies at M: 0.99 mₑ in the ab plane and 320 along c, with a harmonic mean of 1.48. Their density-of-states mass, with all bands and valleys, is 8.71 mₑ. Two bands meet at the edge, to within 5 meV."]}, "run_times": {"this_property": ["r²SCAN single point with band energies, 2 runs (8 atoms, 75 k-points): 5 s (bands at 1 k-point) and 8 s (bands at 40 k-points) on 4 vCPUs (Intel Xeon).", "r²SCAN single point with band energies, 5 runs (8 atoms, 75 k-points): from 6 s (bands at 243 k-points) to 9 s (bands at 320 k-points) on 16 vCPUs (AMD EPYC), summing to 37 s.", "BoltzTraP2, band interpolation and Boltzmann transport (8 atoms, 8 bands, 685 irreducible k-points): 20 s on 4 vCPUs (AMD EPYC).", "Together these used 12 vCPU-minutes."]}}